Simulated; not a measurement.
{"material": "amorphous Sb₁₆Te₆₉Se₁₅", "nominal_atomic_percent": {"Sb": 16.0, "Se": 15.0, "Te": 69.0}, "how_its_cells_were_made": "A learned potential (a NEP) cooled 6 melts of about 100 atoms (starting temperature 1200 K) at 0.7 K/ps, under 0.3 GPa, and another, PET-MAD, annealed them. VASP, in r²SCAN+rVV10 without spin, then relaxed each glass's atoms and volume at 0 K. The melts were cooled under a load, which was chosen to bring six trial glasses near their measured densities. So fast a quench leaves more disorder than a real glass has, and the composition may really crystallise or unmix.", "cell": "Number 3 of 6. One cell's values scatter about the glass's.", "atoms_in_the_cell": {"Sb": 16, "Se": 15, "Te": 69}, "structure": {"method": "A learned potential's quench, last relaxed in r²SCAN+rVV10 by our DFT code.", "cubic_cell_side_angstrom": 15.222, "positions_angstrom": {"Sb": [[12.62, 14.19, 2.05], [4.2, 11.55, 12.26], [12.21, 13.43, 7.83], [7.99, 4.62, 9.08], [5.25, 6.61, 6.98], [2.94, 8.9, 4.66], [3.83, 3.61, 9.46], [13.94, 11.06, 15.07], [11.32, 4.84, 4.46], [1.33, 14.18, 1.07], [7.19, 8.88, 3.78], [3.54, 1.56, 13.04], [4.85, 5.65, 3.06], [15.15, 11.39, 3.77], [2.89, 11.13, 7.7], [9.84, 7.17, 6.86]], "Se": [[3.38, 5.82, 5.17], [0.78, 12.66, 8.25], [3.09, 6.06, 9.0], [7.14, 6.53, 4.89], [2.19, 3.2, 11.54], [12.4, 11.45, 1.91], [11.59, 7.78, 4.07], [6.08, 4.18, 7.26], [2.48, 5.2, 1.77], [3.96, 9.61, 13.99], [7.86, 7.19, 8.69], [10.89, 13.35, 5.44], [1.74, 8.89, 7.03], [2.02, 15.01, 11.81], [0.93, 11.22, 1.21]], "Te": [[8.49, 14.67, 2.6], [5.8, 11.73, 0.68], [0.38, 8.31, 3.29], [6.81, 2.9, 0.11], [13.85, 9.77, 11.38], [1.48, 8.71, 14.48], [14.0, 2.96, 11.63], [8.76, 2.5, 2.15], [3.09, 9.86, 10.32], [7.14, 6.77, 14.84], [1.56, 6.33, 13.03], [13.76, 8.12, 0.38], [10.76, 5.65, 10.86], [8.73, 2.87, 13.35], [6.88, 8.63, 12.82], [4.99, 7.24, 10.85], [8.9, 15.1, 8.13], [11.83, 2.74, 15.11], [5.56, 9.92, 6.07], [14.13, 11.4, 7.01], [5.26, 0.3, 10.91], [13.25, 0.7, 7.04], [15.18, 14.42, 3.62], [4.12, 14.85, 2.71], [7.99, 1.03, 10.5], [14.12, 4.78, 4.08], [2.64, 11.75, 4.41], [10.04, 11.76, 15.06], [8.71, 1.95, 6.33], [1.33, 2.51, 5.36], [1.36, 1.81, 0.36], [4.92, 8.3, 2.0], [14.05, 14.29, 14.81], [10.46, 12.15, 11.52], [0.12, 7.84, 10.15], [9.87, 8.66, 12.78], [10.12, 14.49, 0.19], [5.43, 14.4, 0.22], [8.97, 9.93, 6.21], [7.71, 11.96, 2.81], [9.42, 11.48, 8.9], [13.35, 2.05, 2.15], [8.11, 12.13, 13.06], [11.59, 14.71, 11.63], [10.23, 5.13, 1.48], [11.27, 4.34, 7.29], [4.9, 0.73, 7.15], [6.82, 10.79, 9.65], [13.92, 13.57, 10.55], [14.55, 7.07, 5.59], [13.38, 6.19, 8.66], [11.26, 1.91, 4.07], [3.37, 2.31, 2.22], [11.33, 2.94, 10.81], [11.31, 10.86, 5.04], [6.29, 12.59, 5.73], [11.73, 8.43, 8.54], [5.64, 13.11, 8.5], [3.48, 5.11, 14.63], [9.79, 7.82, 2.24], [6.54, 0.95, 4.81], [9.59, 5.82, 13.5], [13.8, 4.42, 14.08], [12.76, 7.79, 13.02], [1.8, 12.83, 13.12], [0.88, 3.37, 7.95], [2.56, 0.07, 5.84], [15.0, 0.95, 9.22], [6.07, 4.67, 11.31]]}}, "density": {"method": "The volume that VASP's r²SCAN+rVV10 gave after the learned potential's quench.", "known_error": "It was about 4% under the measured density in 32 chalcogenide glasses and films.", "g_per_cm3": 5.62}, "thermal_conductivity": {"method": "Calculated by the harmonic theory of Allen and Feldman, in r²SCAN+rVV10 without spin, by our plane-wave PAW DFT code. That relaxed the cell's atoms again at its volume, to 0.003 eV/Å, and found its force constants by perturbation theory, at 300 eV and Γ. They were interpolated to 4×4×4 wavevectors. The long-ranged forces of the Born charges are left out in this cell, and the levels there are smeared by 0.05 eV. A mode's diffusivity sums its couplings to the others by the heat flux, and we gave that sum's delta function a Gaussian's standard deviation of 0.26 meV, which is four spacings of the lower half of the modes. The modes have Bose–Einstein statistics, and the structure is frozen at every temperature. Anharmonicity, the long free paths of sound waves, any electrons' heat and a film's interfaces are left out.", "known_error": "It usually reads low, and it failed its check on changes. For about 35 chalcogenide glasses and films at room temperature, it gave a median of about 0.75 of the measured value, and 0.6 to 1.15 for eight in ten. Most bulk selenides read about 0.7, as did Ge₂Sb₂Te₅, the best-measured film, while one laboratory's films and two Te-rich glasses mostly read high. It followed the changes among bulk Ge–Ga–Se glasses, but among like tellurides it did worse than assuming none. Other temperatures are unchecked, and many such glasses soften or crystallise below 600 K.", "cautions": ["Some of these results are doubtful; see the notes after them."], "at_300_k_w_per_m_k": 0.151, "along_x_y_and_z_at_300_k_w_per_m_k": [0.149, 0.163, 0.141], "by_temperature_w_per_m_k": {"100 K": 0.143, "150 K": 0.148, "200 K": 0.15, "250 K": 0.151, "300 K": 0.151, "400 K": 0.152, "500 K": 0.152, "600 K": 0.152}, "notes_on_the_results": {"cautions": ["In this cell, some interpolated modes away from Γ are imaginary, and are left out.", "Its response to a field was very uneven, or off by over 10% by the program's estimate, so it was run again without the field."]}}, "run_times": ["r²SCAN+rVV10 relaxation, perturbation theory with a field and Allen–Feldman sums in our DFT code (100 atoms): 3,826 s on 16 vCPUs (AMD EPYC).", "r²SCAN+rVV10 relaxation, perturbation theory and Allen–Feldman sums in our DFT code (100 atoms): 3,527 s on 16 vCPUs (AMD EPYC)."]}